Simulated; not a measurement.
{"title": "H₂O(g) → OH* + H*, at the two atoms of one dimer (bare C and bare C) on otherwise H-covered diamond(001)-2×1", "sort": "dissociative adsorption", "process": "epitaxy on diamond from the vapour, or its doping, pretreatment or contamination", "equation": "H₂O(g) → OH* + H*", "surface": "H-covered diamond(001)-2×1: rows of dimers, eight to a cell. Each dangling bond bears H, except at the reacting site. The site is the two atoms of one dimer (C and C), which are bare. What it costs to uncover a site isn't counted. In the equation, * marks a group on the surface.", "molecules": ["water"], "series": [{"series": "dissociative adsorption, as the crystal changes (reaction: H₂O(g) → OH* + H*; face: (001)-2×1; cover of the other sites: H; site: the two atoms of one dimer)", "what_changes": "the crystal", "here": "diamond, at the two atoms of one dimer (bare C and bare C)"}, {"series": "dissociative adsorption, as the reaction changes (crystal: diamond; face: (001)-2×1; cover of the other sites: H; at the two atoms of one dimer (bare C and bare C))", "what_changes": "the reaction", "here": "H₂O(g) → OH* + H*"}, {"series": "dissociative adsorption, as the face changes (reaction: H₂O(g) → OH* + H*; crystal: diamond; cover of the other sites: H)", "what_changes": "the face", "here": "(001)-2×1, at the two atoms of one dimer (bare C and bare C)"}], "method": {"slab": "The slab has 7 atomic layers, and was built at the bulk's r²SCAN+rVV10 lattice constants. Its lowest two layers are held, as is the underside's ending of H on dimers. The top's reconstruction and cover were chosen, and weren't tested against others. For this record DFT relaxed all but the 48 held atoms of the slab's 142 (C₁₁₂H₃₀), in a periodic cell of 10.06 by 10.06 Å at 90° (1.01 nm²) that is 22.5 Å high.", "dft": "Plane-wave PAW DFT in our DFT code, with a cutoff of 540 eV (around which the plane waves fade out), a 2×2 mesh of k-points shifted from Γ by 0.5 and 0.5 of a step, Gaussian smearing of 0.02 eV and a dipole correction. Each gas is one molecule in a box, at the same cutoff. Structures were converged on r²SCAN+rVV10's own forces, to 0.03 eV/Å unless a doubt says otherwise, by our optimiser, in which a learned potential only chooses the next point. Each energy is then a single point with a search for lower electronic states, magnetic ones included. The values in HSE06-D3(BJ), rev-vdW-DF2, RPBE and ωB97M-V are such single points on r²SCAN+rVV10's structures, and not those methods' own minima or saddles. RPBE has no dispersion term, so can put a state that dispersion binds, as it does a large adsorbed molecule, far too high.", "search": "Paths were searched with the potential PET-MAD (PET-MAD-S 1.6, learned from r²SCAN without spin), with D3(BJ) added. From 2 choices of reacting atoms it relaxed 112 poses with the bonds half made, tried to climb from 16 of them to saddles, and drove the bonds from 10 other starts, and found 19 paths, repeats included. One of the lowest paths was then tried in DFT. Each saddle has a negative curvature in DFT, and was followed down on both sides. A lower path, or another reaction altogether, may exist. Any barrier between the gas and the path's start wasn't searched for in DFT.", "clusters": "A value “on a cluster” is the slab's in ωB97M-V, plus the named method's less ωB97M-V's on C9H14O, which is cut from each structure around the reacting atoms, with H on its 12 cut bonds. A gas is its own cluster. Those runs are our DFT code's, all-electron and scalar-relativistic, with the functionals in x2c-TZVPPall with added diffuse functions, and with no counterpoise correction. CCSD(T) is on restricted Hartree–Fock orbitals, with a frozen core and frozen natural orbitals, in x2c-TZVPPall, and MP2 adds the step to x2c-QZVPPall with diffuse functions, without extrapolating. Whatever the cluster leaves out, such as most of a molecule's binding by dispersion, stays the hybrid's. As a test of the cut, the change from r²SCAN+rVV10 to ωB97M-V in the barrier differs by 0.04 eV between cluster and slab, or 4% of that value.", "zero_point_terms": "They are harmonic, from the vibrations of 9 atoms at and around the reacting bonds, with all the others held. Each is for r²SCAN+rVV10's own states, and needn't suit a method whose value is between others.", "warnings": "The optimiser's points go through the program's interface for dynamics, which can warn of a trajectory's energy whenever the search jumps to an unrelated structure. A real change of electronic state at a given structure shows against its single point, and is then listed as a doubt."}, "known_errors": ["This sort of step missed our check against measurements. Against 3 measured activation energies of hydrides' and HCl's sticking on Si(001) and Ge(001), with zero-point terms added and the lowest of our mechanisms for each, r²SCAN+rVV10 was off by 0.33 eV on average (98% of their mean size), and too low in each. On the same structures the error was 0.26 eV (77%) in HSE06-D3(BJ), 0.21 eV (62%) in rev-vdW-DF2, 0.19 eV (57%) in RPBE. An apparent activation energy of sticking is only a rough measure of the saddle's energy from the gas.", "In 94 random steps of this kind, a second search with two to four times the tries found a path more than 0.1 eV lower, or one with no barrier, in 6, where barriers averaged 1.0 eV. Six slower ones hadn't ended, and neither search can find a mechanism that wasn't among its routes.", "On our structures, mostly of non-metals, VASP's single points repeated 133 of r²SCAN+rVV10's barriers to 0.008 eV on average (1% of their mean size), and 159 reaction energies to 0.012 eV (1%). A finer k-mesh moved such values by under 0.01 eV on average (under 1%), and by 0.17 eV at most.", "Energies are electronic ones, extrapolated to no smearing, with no zero-point, thermal or entropy terms and no spin–orbit coupling. They hold for this slab and coverage, and the slab's size wasn't varied for this case."], "reacting_bonds": {"site_and_mechanism": "OH goes to a surface C atom and H to the other", "bonds_to_form": ["O143–C7", "H144–C6"], "bonds_to_break": ["O143–H144"]}, "outcome": "One saddle was found on the path.", "values": [{"quantity": "barrier", "definition": "The energy of the saddle less that of the path's start.", "eV": {"r²SCAN+rVV10": 0.93, "CCSD(T) on a cluster": 1.23, "HSE06-D3(BJ)": 1.01, "rev-vdW-DF2": 0.91, "RPBE": 1.19, "ωB97M-V": 1.0}, "agreement": "The slab's 4 methods with dispersion span 0.10 eV, or 11% of r²SCAN+rVV10's value.", "zero_point_term_to_add_eV": {"r²SCAN+rVV10": -0.05}}, {"quantity": "saddle's energy from the gas", "definition": "The energy of the saddle less that of the reactants apart. It's negative where the saddle lies below the gas's level.", "eV": {"r²SCAN+rVV10": 0.59, "CCSD(T) on a cluster": 0.94, "HSE06-D3(BJ)": 0.69, "rev-vdW-DF2": 0.6, "RPBE": 1.1, "ωB97M-V": 0.69}, "agreement": "The slab's 4 methods with dispersion agree on the sign, and span 0.10 eV, or 17% of r²SCAN+rVV10's value. RPBE, without dispersion, has the same sign as r²SCAN+rVV10.", "zero_point_term_to_add_eV": {"r²SCAN+rVV10": 0.0}}, {"quantity": "reverse barrier", "definition": "The energy of the saddle less that of the path's end.", "eV": {"r²SCAN+rVV10": 3.62, "CCSD(T) on a cluster": 3.83, "HSE06-D3(BJ)": 3.76, "rev-vdW-DF2": 3.42, "RPBE": 3.39, "ωB97M-V": 3.8}, "agreement": "The slab's 4 methods with dispersion span 0.38 eV, or 10% of r²SCAN+rVV10's value.", "zero_point_term_to_add_eV": {"r²SCAN+rVV10": -0.17}}, {"quantity": "adsorption energy", "definition": "The energy of the path's start less that of the reactants apart. It's negative where the gas binds, before it reacts. Only places near the reacting sites were searched.", "eV": {"r²SCAN+rVV10": -0.34, "CCSD(T) on a cluster": -0.29, "HSE06-D3(BJ)": -0.31, "rev-vdW-DF2": -0.31, "RPBE": -0.09, "ωB97M-V": -0.3}, "agreement": "The slab's 4 methods with dispersion agree on the sign, and span 0.04 eV, or 12% of r²SCAN+rVV10's value. RPBE, without dispersion, has the same sign as r²SCAN+rVV10.", "zero_point_term_to_add_eV": {"r²SCAN+rVV10": 0.05}}, {"quantity": "reaction energy", "definition": "The energy of the path's end less that of the reactants apart. It's negative where the step releases energy. The product is the minimum in which this path ends, and may not be the lowest.", "eV": {"r²SCAN+rVV10": -3.03, "CCSD(T) on a cluster": -2.9, "HSE06-D3(BJ)": -3.06, "rev-vdW-DF2": -2.82, "RPBE": -2.28, "ωB97M-V": -3.11}, "agreement": "The slab's 4 methods with dispersion agree on the sign, and span 0.29 eV, or 10% of r²SCAN+rVV10's value. RPBE, without dispersion, has the same sign as r²SCAN+rVV10.", "zero_point_term_to_add_eV": {"r²SCAN+rVV10": 0.16}}], "rate_constants": {"about": "log₁₀ of rates in s⁻¹ over one saddle at one site, by harmonic transition-state theory. Each takes its method's energies, and r²SCAN+rVV10's quantum vibrations of the atoms that the zero-point terms cover, with those under 50 cm⁻¹ raised to that. The spread is that of the methods with dispersion. It isn't the whole error, since tunnelling, other paths, anharmonic motion and the other atoms' entropy are left out. None is given where a barrier is too low for the theory, or from a molecule that the method binds by under 3kT. They haven't been checked against measurements, and aren't rates of growth or etching.", "tables": [{"of": "From the gas over the saddle. It's for a free site and an ideal gas at 1 Torr, and holds while adsorbed molecules mostly desorb again. None is given where they would mostly fill the site.", "rates": [{"celsius": 700, "log10_per_second": {"r²SCAN+rVV10": -0.8, "CCSD(T) on a cluster": -2.6, "HSE06-D3(BJ)": -1.3, "rev-vdW-DF2": -0.8, "RPBE": -3.4, "ωB97M-V": -1.3}, "spread_in_decades": 1.8}, {"celsius": 900, "log10_per_second": {"r²SCAN+rVV10": -0.2, "CCSD(T) on a cluster": -1.7, "HSE06-D3(BJ)": -0.6, "rev-vdW-DF2": -0.2, "RPBE": -2.4, "ωB97M-V": -0.6}, "spread_in_decades": 1.5}, {"celsius": 1100, "log10_per_second": {"r²SCAN+rVV10": 0.3, "CCSD(T) on a cluster": -1.0, "HSE06-D3(BJ)": -0.1, "rev-vdW-DF2": 0.2, "RPBE": -1.6, "ωB97M-V": -0.1}, "spread_in_decades": 1.3}]}, {"of": "From the path's start over the saddle. The molecule can desorb instead, so this doesn't rank gases by how readily they react.", "rates": [{"celsius": 700, "log10_per_second": {"r²SCAN+rVV10": 6.3, "CCSD(T) on a cluster": null, "HSE06-D3(BJ)": 5.9, "rev-vdW-DF2": 6.4, "RPBE": null, "ωB97M-V": 6.0}}]}, {"of": "Backwards from the path's end over the saddle.", "rates": [{"celsius": 700, "log10_per_second": {"r²SCAN+rVV10": -4.4, "CCSD(T) on a cluster": -5.5, "HSE06-D3(BJ)": -5.1, "rev-vdW-DF2": -3.4, "RPBE": -3.2, "ωB97M-V": -5.4}, "spread_in_decades": 2.1}, {"celsius": 900, "log10_per_second": {"r²SCAN+rVV10": -1.3, "CCSD(T) on a cluster": -2.2, "HSE06-D3(BJ)": -1.9, "rev-vdW-DF2": -0.4, "RPBE": -0.3, "ωB97M-V": -2.1}, "spread_in_decades": 1.8}, {"celsius": 1100, "log10_per_second": {"r²SCAN+rVV10": 0.9, "CCSD(T) on a cluster": 0.1, "HSE06-D3(BJ)": 0.4, "rev-vdW-DF2": 1.6, "RPBE": 1.8, "ωB97M-V": 0.2}, "spread_in_decades": 1.5}]}]}, "states": {"about": "All of these are r²SCAN+rVV10's, unless a key names another method. An atom's number is its place in the cell, and a bonded neighbour is any atom within about 1.3 times the sum of the covalent radii, which at a saddle can be a mere contact. Energies count from the surface before the step, with any arriving gas far away. An imaginary wavenumber is from DFT's curvature along a direction that the optimiser's model gave, so its size is a lower limit. Stiff vibrations are the harmonic ones above 1300 cm⁻¹, of the atoms around the reacting bonds alone. A slab's gap and edges are those of the whole thin slab at its k-points, surface states and underside included, so they aren't the material's own. Those points omit Γ, so they can overstate even the slab's gap, and serve only to compare states. Where a molecule has no bound empty level, its LUMO is a state of its box. The dipole is the whole cell's, and is positive where its positive end is on top.", "in_order": [{"state": "the surface before the step", "is": "a minimum", "stiff_vibrations_per_cm": [1385], "bonded_neighbours_Å": {"C6": "C7 1.39, C26 1.52, C22 1.52", "C7": "C6 1.39, C27 1.52, C23 1.52"}, "bader_charges_e": {"C6": -0.1, "C7": -0.1}, "gap_eV": {"r²SCAN+rVV10": 2.7, "HSE06-D3(BJ)": 3.6}, "band_edges_from_the_vacuum_eV": {"r²SCAN+rVV10": {"highest_filled": -4.63, "lowest_empty": -1.93}, "HSE06-D3(BJ)": {"highest_filled": -5.03, "lowest_empty": -1.43}}, "dipole_e_Å": -0.06}, {"state": "the arriving gas", "is": "a molecule of H₂O", "lengths_Å": {"O143–H144": 0.96}, "stiff_vibrations_per_cm": [1642, 3812, 3915], "bonded_neighbours_Å": {"O143": "H144 0.96, H145 0.96", "H144": "O143 0.96"}, "bader_charges_e": {"O143": -1.14, "H144": 0.57}, "homo_lumo_gap_eV": {"r²SCAN+rVV10": 7.22, "HSE06-D3(BJ)": 7.97}}, {"state": "the path's start", "is": "a minimum", "energy_eV": -0.34, "lengths_Å": {"O143–C7": 3.04, "H144–C6": 2.89, "O143–H144": 0.98}, "stiff_vibrations_per_cm": [1372, 1633, 3512, 3854], "bonded_neighbours_Å": {"C6": "C7 1.39, C26 1.52, C22 1.52", "C7": "C6 1.39, C27 1.52, C23 1.52", "O143": "H145 0.96, H144 0.98", "H144": "O143 0.98"}, "bader_charges_e": {"C6": -0.1, "C7": -0.13, "O143": -1.17, "H144": 0.57, "sum over the atoms from the gas": -0.05}, "gap_eV": {"r²SCAN+rVV10": 2.52, "HSE06-D3(BJ)": 3.42}, "dipole_e_Å": -0.1}, {"state": "the saddle", "is": "a saddle", "energy_eV": 0.59, "lengths_Å": {"O143–C7": 1.83, "H144–C6": 1.77, "O143–H144": 1.07}, "angles_deg": {"H144–O143–C7": 74, "O143–H144–C6": 121}, "imaginary_wavenumber_per_cm": 661, "stiff_vibrations_per_cm": [1522, 2029, 3705], "bonded_neighbours_Å": {"C6": "C7 1.51, C26 1.54, C22 1.54", "C7": "C6 1.51, C23 1.51, C27 1.51", "O143": "H145 0.97, H144 1.07", "H144": "O143 1.07"}, "bader_charges_e": {"C6": -0.24, "C7": 0.07, "O143": -1.07, "H144": 0.55, "sum over the atoms from the gas": 0.05}, "gap_eV": {"r²SCAN+rVV10": 2.96, "HSE06-D3(BJ)": 3.65}, "dipole_e_Å": 0.02}, {"state": "the path's end", "is": "a minimum", "energy_eV": -3.03, "lengths_Å": {"O143–C7": 1.42, "H144–C6": 1.1, "O143–H144": 2.61}, "stiff_vibrations_per_cm": [1347, 3022, 3790], "bonded_neighbours_Å": {"C6": "H144 1.10, C26 1.54, C22 1.54, C7 1.63", "C7": "O143 1.42, C23 1.54, C27 1.55, C6 1.63", "O143": "H145 0.96, C7 1.42", "H144": "C6 1.10"}, "bader_charges_e": {"C6": 0.0, "C7": 0.52, "O143": -1.13, "H144": -0.02, "sum over the atoms from the gas": -0.6}, "gap_eV": {"r²SCAN+rVV10": 4.41, "HSE06-D3(BJ)": 4.78}, "dipole_e_Å": 0.06}]}, "structures": {"about": "Positions in Å of the reacting groups and the atoms that hold them, with the vacuum along +z. The slab is periodic in its plane, so two bonded atoms may be printed a cell apart. The minima and saddles are r²SCAN+rVV10's.", "the path's start": "C6 4.34 3.77 12.04; C7 5.73 3.77 12.06; C22 3.86 2.49 11.40; C23 6.20 2.49 11.39; C26 3.86 5.06 11.40; C27 6.20 5.06 11.40; O143 6.99 3.57 14.82; H144 6.43 3.66 14.02; H145 6.38 3.71 15.55", "the saddle": "C6 4.25 3.77 12.18; C7 5.75 3.77 12.05; C22 3.86 2.50 11.40; C23 6.21 2.49 11.39; C26 3.86 5.04 11.40; C27 6.21 5.05 11.39; O143 6.11 3.71 13.84; H144 5.04 3.75 13.76; H145 6.41 4.59 14.10", "the path's end": "C6 4.21 3.77 12.17; C7 5.84 3.77 12.19; C22 3.86 2.50 11.38; C23 6.20 2.50 11.39; C26 3.86 5.04 11.38; C27 6.20 5.04 11.39; O143 6.40 3.69 13.49; H144 3.81 3.77 13.19; H145 6.14 4.49 13.96"}, "run_times": ["relaxations with the learned potential PET-MAD and D3(BJ) (142 atoms): 45 s on 8 vCPUs (AMD EPYC).", "search for the step's paths with the learned potential PET-MAD and D3(BJ) (145 atoms): 2,038 s on 16 vCPUs (AMD EPYC).", "r²SCAN+rVV10 relaxation in our DFT code, with the learned potential PET-MAD choosing the steps, 2 runs (142 to 145 atoms): 46 to 59 s each on 16 vCPUs (AMD EPYC).", "r²SCAN+rVV10 single point in our DFT code, with a search for lower electronic states, 5 runs (142 to 145 atoms): 76 to 430 s each on 16 vCPUs (AMD EPYC, Intel Xeon).", "r²SCAN+rVV10 relaxation of a molecule in our DFT code, with the learned potential PET-MAD choosing the steps (3 atoms): 17 s on 8 vCPUs (AMD EPYC).", "r²SCAN+rVV10 single point of a molecule in our DFT code, with a search for lower electronic states (3 atoms): 13 s on 8 vCPUs (AMD EPYC).", "r²SCAN+rVV10 search for saddles and their ends in our DFT code, with the learned potential PET-MAD choosing the steps (145 atoms): 776 s on 16 vCPUs (Intel Xeon).", "rev-vdW-DF2 single point of a molecule in our DFT code, with a search for lower electronic states (3 atoms): 9 s on 8 vCPUs (AMD EPYC).", "RPBE single point of a molecule in our DFT code, with a search for lower electronic states (3 atoms): 5 s on 8 vCPUs (AMD EPYC).", "HSE06-D3(BJ) single point of a molecule in our DFT code, with a search for lower electronic states (3 atoms): 10 s on 8 vCPUs (AMD EPYC).", "ωB97M-V single point of a molecule in our DFT code, with a search for lower electronic states (3 atoms): 30 s on 8 vCPUs (AMD EPYC).", "rev-vdW-DF2 single point in our DFT code, with a search for lower electronic states (142 atoms): 131 s on 16 vCPUs (Intel Xeon).", "RPBE single point in our DFT code, with a search for lower electronic states (142 atoms): 104 s on 16 vCPUs (Intel Xeon).", "HSE06-D3(BJ) single point in our DFT code, with a search for lower electronic states (142 atoms): 24 s on one H100.", "ωB97M-V single point in our DFT code, with a search for lower electronic states (142 atoms): 39 s on one H100.", "rev-vdW-DF2 single points on 3 structures in our DFT code, with a search for lower electronic states (145 atoms): 200 s on 16 vCPUs (AMD EPYC).", "RPBE single points on 3 structures in our DFT code, with a search for lower electronic states (145 atoms): 297 s on 16 vCPUs (Intel Xeon).", "HSE06-D3(BJ) single points on 3 structures in our DFT code, with a search for lower electronic states (145 atoms): 53 s on one H100.", "ωB97M-V single points on 3 structures in our DFT code, with a search for lower electronic states (145 atoms): 121 s on one H100.", "r²SCAN+rVV10 force constants by finite differences in our DFT code, 4 runs (142 to 145 atoms): 235 to 740 s each on 16 vCPUs (AMD EPYC, Intel Xeon 6975P-C).", "r²SCAN+rVV10 force constants by finite differences in our DFT code (3 atoms): 33 s on 8 vCPUs (AMD EPYC).", "single points of a molecule or a capped cluster in HSE06-D3(BJ), ωB97M-V, r²SCAN+rVV10, in a triple-zeta basis, in our DFT code, 5 runs (3 to 24 atoms): 4 to 24 s each on 8 vCPUs (AMD EPYC, AMD EPYC 9755).", "CCSD(T) of a molecule or a capped cluster in a triple-zeta basis, with MP2 in a quadruple-zeta one, in our DFT code, 4 runs (21 to 24 atoms): 164 to 738 s each on 16 vCPUs (AMD EPYC, AMD EPYC 9755, Intel Xeon).", "CCSD(T) of a molecule or a capped cluster in a triple-zeta basis, with MP2 in a quadruple-zeta one, in our DFT code (3 atoms): 6 s on 8 vCPUs (AMD EPYC)."]}